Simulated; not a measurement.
{"material": "amorphous Si₆₆Ca₃₄ oxide", "nominal_atomic_percent": {"Ca": 12.78, "O": 62.41, "Si": 24.81}, "how_its_cells_were_made": "The learned potential PET-MAD-S 1.6 cooled 6 melts of about 101 atoms (starting temperature 3600 to 4000 K) at 80 to 89 K/ps, with its pressure corrected to DFT's, to 45% of their starting temperature, and then to 300 K in a few ps. VASP, in r²SCAN+rVV10 without spin, then relaxed each glass's atoms and volume at 0 K. Springs kept the hot anions from pairing. So fast a quench leaves more disorder than a real glass has, and the composition may really crystallise or unmix.", "cell": "Number 4 of 6. One cell's values scatter about the glass's.", "atoms_in_the_cell": {"Ca": 13, "O": 63, "Si": 25}, "structure": {"method": "A learned potential's quench, last relaxed in r²SCAN+rVV10 by our DFT code.", "cubic_cell_side_angstrom": 11.132, "positions_angstrom": {"Ca": [[1.36, 10.26, 9.57], [9.45, 0.58, 8.62], [0.81, 1.81, 6.57], [10.13, 9.17, 6.1], [6.14, 2.84, 7.16], [8.99, 4.15, 10.18], [4.54, 7.9, 8.07], [9.19, 1.81, 4.48], [6.93, 8.28, 4.31], [7.89, 7.0, 7.87], [5.47, 0.97, 1.16], [3.36, 4.61, 6.04], [6.69, 9.02, 0.16]], "O": [[2.68, 0.51, 5.5], [10.06, 5.12, 7.44], [9.19, 0.3, 1.6], [2.84, 6.23, 2.12], [4.05, 2.43, 6.56], [10.61, 5.22, 0.96], [4.65, 5.37, 0.28], [5.94, 0.07, 7.65], [7.21, 0.06, 10.97], [9.18, 1.89, 10.43], [5.98, 6.27, 9.11], [7.8, 9.16, 2.4], [0.27, 1.92, 4.4], [2.02, 1.62, 2.37], [2.46, 8.28, 9.19], [3.18, 9.14, 6.11], [3.9, 6.75, 5.95], [6.88, 3.53, 3.17], [1.01, 2.49, 0.14], [7.14, 1.74, 5.52], [10.27, 9.97, 9.79], [0.51, 1.33, 8.83], [6.36, 10.39, 5.23], [7.91, 3.97, 8.04], [3.48, 5.86, 9.1], [7.19, 0.55, 3.14], [9.33, 10.56, 4.16], [5.6, 4.39, 5.41], [7.77, 4.78, 0.81], [3.67, 2.47, 0.44], [8.42, 10.42, 7.03], [3.3, 10.87, 8.01], [0.91, 10.42, 6.93], [1.55, 6.3, 10.84], [4.78, 1.23, 9.6], [8.84, 7.24, 5.44], [0.8, 4.0, 2.89], [4.49, 8.44, 3.92], [9.73, 2.42, 6.8], [0.19, 3.96, 9.27], [7.39, 2.22, 1.09], [9.93, 8.01, 8.02], [2.43, 0.21, 0.07], [4.86, 1.24, 4.18], [5.01, 3.75, 9.47], [9.36, 3.37, 2.43], [5.06, 9.61, 9.59], [2.73, 8.84, 2.03], [8.08, 8.26, 9.78], [1.12, 6.25, 8.21], [7.27, 5.97, 3.94], [8.69, 4.43, 5.43], [5.04, 7.57, 1.56], [5.1, 10.13, 1.84], [1.3, 4.01, 6.81], [6.46, 8.56, 6.92], [1.98, 7.62, 4.21], [9.95, 5.68, 3.52], [2.74, 2.9, 4.42], [10.36, 7.42, 10.63], [4.99, 5.26, 2.95], [2.58, 2.84, 9.2], [0.51, 7.41, 1.89]], "Si": [[4.88, 5.37, 9.81], [3.37, 7.93, 5.04], [9.66, 8.5, 9.54], [6.39, 0.74, 4.54], [0.17, 6.63, 0.48], [2.22, 1.59, 0.77], [4.32, 8.88, 2.31], [6.15, 4.74, 3.97], [4.4, 6.06, 1.7], [8.35, 1.04, 0.38], [1.38, 2.59, 3.5], [10.49, 4.57, 2.46], [4.78, 10.94, 8.79], [3.68, 1.76, 5.18], [8.47, 10.56, 2.81], [1.01, 2.59, 9.66], [2.11, 6.75, 9.38], [8.78, 5.87, 4.63], [2.47, 10.48, 6.64], [7.8, 3.6, 1.83], [9.09, 3.89, 6.94], [0.46, 4.84, 7.87], [1.96, 7.52, 2.57], [6.87, 10.12, 6.81], [3.97, 2.58, 9.95]]}}, "density": {"method": "The volume that VASP's r²SCAN+rVV10 gave after the learned potential's quench.", "known_error": "It was 4% from the measured density (root mean square) in 45 oxide glasses and dense films.", "g_per_cm3": 2.69}, "thermal_conductivity": {"method": "Calculated by the harmonic theory of Allen and Feldman, in r²SCAN+rVV10 without spin, by our plane-wave PAW DFT code. That relaxed the cell's atoms again at its volume, to 0.003 eV/Å, and found its force constants by perturbation theory, at 500 eV and Γ. They were interpolated to 4×4×4 wavevectors, with the long-ranged forces of the Born charges. A mode's diffusivity sums its couplings to the others by the heat flux, and we gave that sum's delta function a Gaussian's standard deviation of 1.3 meV, which is four spacings of the lower half of the modes. The modes have Bose–Einstein statistics, and the structure is frozen at every temperature. Anharmonicity, the long free paths of sound waves, any electrons' heat and a film's interfaces are left out.", "known_error": "It usually reads low, and it failed its check on films. For about 55 bulk oxide glasses at room temperature, it gave a median 0.8 of the measured value, and 0.65 to 1.1 for eight in ten. About a quarter of those were measured as diffusivities, which we multiplied by our own heat capacities. For 19 oxide and nitride films the median was 0.8 too, but that range was 0.5 to 1.6, and it predicted the changes between one laboratory's films no better than assuming none. In–Zn and In–Ga–Zn oxides read 0.45 to 0.75, and no oxide of Hf or Zr could be checked. Other temperatures are nearly unchecked, and the cold values can be much lower still, as Si₃N₄'s was at 100 K.", "at_300_k_w_per_m_k": 0.806, "along_x_y_and_z_at_300_k_w_per_m_k": [0.822, 0.77, 0.828], "by_temperature_w_per_m_k": {"100 K": 0.432, "150 K": 0.585, "200 K": 0.685, "250 K": 0.755, "300 K": 0.806, "400 K": 0.877, "500 K": 0.921, "600 K": 0.949}}, "dielectric_response": {"method": "Perturbation theory in r²SCAN+rVV10 by our DFT code, on a shifted 2×2×2 mesh, with the ions' part from the harmonic modes at Γ. One soft mode can dominate that part in a cell.", "known_error": "These weren't themselves checked against measurements. In 356 oxide cells both constants were a median 2% above those of a method in VASP, whose static constant erred by about 25% against measured oxides. That one was 1.6 to 1.8 times too high for five of nine films with much La or Zr, and only 0.4 to 0.6 of the four highest measured constants, those of Nb₂O₅, SrTa₂O₆, LaLuO₃ and a bismuth borate.", "electronic_dielectric_constant": 2.53, "static_dielectric_constant": 7.59, "mean_born_charges_e": {"Ca": 2.35, "O": -1.71, "Si": 3.1}}, "run_times": ["r²SCAN+rVV10 relaxation, perturbation theory with a field and Allen–Feldman sums in our DFT code (101 atoms): 480 s on 16 vCPUs (AMD EPYC)."]}